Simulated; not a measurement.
{"formula": "MgZnTi2O6", "space_group": "R3", "property": "orbital make-up of the electronic states", "method": {"name": "r²SCAN, with Löwdin's projections of the states", "program": "our DFT code", "known_error": "In our tests on 61 crystals, our DFT code and VASP agreed within 0.05 eV on a centre and 1 point on a share nine times in ten, but another choice of orbitals often changes a share by 10 to 60% of itself, and typically moves a centre by 0.1 eV, or by 0.3 for an early metal's d and 0.7 for a metal's p."}, "notes": ["Our DFT code projects the states on free atoms' orbitals, made orthogonal by Löwdin's method, and our own script averages over energy, so counts and shares are approximate.", "A shell's centre is the mean energy of the middle 80% of its filled states, over all its element's atoms, and its marks are the means around their 10% and 90% points. Its count includes its share of the bonds, so a formally empty shell has one too.", "What a shell has below the lowest energy that is counted, as in the 2s bands of N, O and F, is left out, so its count can be short.", "In our tests against measurement (in arXiv:1505.05245 and arXiv:2007.11150), r²SCAN put the d states of Zn and Cd 1.6 to 3.2 eV too high.", "Energies are from the valence-band top, and states are counted down to −12 eV, or −17 for Zn 3d. A shell may have gaps between its marks, so its centre is a mean and needn't be a level. Weight in a distant band can pull a mark far out, and the centre too.", "The shares of the highest filled and the lowest empty state are means over any states that are degenerate with them. Those within 0.3 eV can differ, since a flatter band nearby can outweigh that state.", "The rest of the states lies in shells that aren't named, such as most elements' outer s, or in no orbital, as between the atoms. Most metals' empty p shells aren't projected on, so their neighbours' counts and shares take in part of that weight.", "The remaining notes are on the crystal's structure and ground state.", "In a wide-gap oxide of Ti, V, Nb, Ta, Mo or W, the gap in r²SCAN is typically 0 to 15% below the measured edge of absorption, by our tests."], "values": {"filled_shells": {"Zn 3d": {"electrons_per_atom": 9.9, "centre_eV": -4.08, "lower_mark_eV": -4.9, "upper_mark_eV": -1.8}, "Ti 3d": {"electrons_per_atom": 2.0, "centre_eV": -2.88, "lower_mark_eV": -4.7, "upper_mark_eV": -1.0}, "O 2p": {"electrons_per_atom": 5.1, "centre_eV": -2.19, "lower_mark_eV": -4.6, "upper_mark_eV": -0.4}}, "shares_within_0.3_eV_of_the_valence_band_top_percent": {"O 2p": 84, "Zn 3d": 10, "Ti 3d": 4, "the rest": 2}, "shares_within_0.3_eV_of_the_conduction_band_bottom_percent": {"Ti 3d": 81, "O 2p": 13, "the rest": 6}, "shares_of_the_highest_filled_state_percent": {"O 2p": 85, "Zn 3d": 10, "Ti 3d": 3, "the rest": 1}, "shares_of_the_lowest_empty_state_percent": {"Ti 3d": 82, "O 2p": 10, "the rest": 8}}, "structure": {"cell": {"a": 5.06, "c": 13.89}, "sites": [["Mg", "3a", 0, 0, 0], ["Zn", "3a", 0, 0, 0.2847], ["Ti", "3a", 0, 0, 0.4995], ["Ti", "3a", 0, 0, 0.7895], ["O", "9b", 0.0167, 0.6482, 0.0669], ["O", "9b", 0.0399, 0.3506, 0.5592]], "relaxed_in": "r²SCAN", "starting_structure": "a calculated one from the Materials Project"}, "ground_state": {"method": "r²SCAN", "program": "our DFT code", "energy_above_hull_meV_per_atom": 4, "magnetic_order": "none"}, "run_times": {"this_property": ["Our DFT code, r²SCAN single point with density of states (10 atoms, 6×6×6 k-mesh, 13×13×13 k-mesh for the density of states): 20 s on 16 vCPUs (AMD EPYC)."]}}